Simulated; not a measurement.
{"formula": "Si", "space_group": "Fd-3m", "property": "point defect", "of": {"defect": "S on Si's site"}, "method": {"name": "HSE06 supercell at one k-point, with the atoms relaxed from where r²SCAN left them after a search in PBEsol, and corrected for its size, with r²SCAN's changes of energy in a larger supercell of 128 atoms", "program": "VASP 6.6.1, with our DFT code for the band gap and the permittivities, our DFT code for the step to the valence-band top, and pydefect 0.10.1 for the correction", "known_error": "This sort of defect wasn't checked systematically, but donors' levels deeper than 0.1 eV were 0.3 eV from measured ones on average, and anion vacancies' 0.5 eV; those tests had no larger supercell and no relaxation in the hybrid. This method failed a later check on impurities of many sorts, though it would have passed without the cases in Ge. It missed 11 of 52 measured levels, and we allowed at most a fifth. With each missed one put at a band edge, it was off by 17% of the gap on average, and a guess of mid-gap by 24%. That leaves out 54 more, which it hadn't settled or hadn't been run for. Of the 33 in hosts other than Ge it missed 2, and was off by 9%, against that guess's 24%. Any check of this hybrid's levels against measurement, here or in the notes, used r²SCAN's step from the supercell's highest filled level to the valence-band top. None was repeated with the hybrid's own step, which is used here. That step is calculated in our DFT code, and is taken to be the same in VASP."}, "notes": ["Charges from +2 to 0 were calculated, in a supercell of 54 atoms whose images lie 11.5 Å apart. There, at one mean-value k-point, away from Γ, VASP relaxed eight defect structures with PBEsol, and then, with r²SCAN, the best at each charge that the defect held. A relaxation stops, often at its first step in the second functional, once it is predicted to gain under 4 meV more in the first or 8 meV in the second, and that gain is counted. One that runs out of steps may have up to 50 meV left. The size correction (after Kumagai and Oba) uses a static permittivity of 11.7.", "Only the nearest neighbours are listed, so longer bonds may be left out."], "caution": "Some of these results are doubtful; see the notes after them.", "structure": {"origin_choice": 2, "cell": {"a": 5.444}, "sites": [["Si", "8a", 0.125, 0.125, 0.125]], "relaxed_in": "r²SCAN", "starting_structure": "a measured one from the Crystallography Open Database"}, "values": {"host_band_gap_eV": 1.15, "stable_charges": [2, 1, 0], "further_charges_may_be_stable": true, "transition_levels": [{"charges": "+2/+1", "above_valence_band_eV": 0.42, "below_conduction_band_eV": 0.72}, {"charges": "+1/0", "above_valence_band_eV": 0.85, "below_conduction_band_eV": 0.3}], "capture_of_a_carrier": {"charge_before": 2, "captures": "electron", "zero_phonon_line_eV": 0.72, "relaxation_energy_eV": 0.09, "mean_phonon_energy_meV": 41, "huang_rhys_factor": null, "classical_barrier_to_nonradiative_capture_eV": null, "emission_peak_if_radiative_eV": 0.63, "emission_width_at_300_K_eV": 0.18}}, "measured": ["Measured on Si (Fd-3m): defect level below the conduction band 302 meV (for S, substitutional double donor, first ionization level).", "Measured on Si (Fd-3m): defect level below the conduction band 0.32 eV (for S, double donor, D0 to D+, DLTS).", "Measured on Si (Fd-3m): defect level below the conduction band 0.37 eV (single crystal, for S, donor, singly ionized S center, infrared absorption).", "Measured on Si (Fd-3m): defect level below the conduction band 0.11 eV (for S, donor).", "Measured on Si (Fd-3m): defect level below the conduction band 0.61 eV (for S, substitutional double donor, second ionization (+/2+)).", "Measured on Si (Fd-3m): defect level below the conduction band 318 meV (for S, double donor, first donor level (0/+)).", "Measured on Si (Fd-3m): defect level below the conduction band 0.37 eV (for S, 300 K, donor).", "Measured on Si (Fd-3m): defect level below the conduction band 0.3 eV (for S, double donor).", "Measured on Si (Fd-3m): defect level below the conduction band 0.32 eV (for S, substitutional double donor, first ionization (0/+)).", "Measured on Si (Fd-3m): defect level below the conduction band 0.3 eV (single crystal, for S, S0 level (neutral sulfur), donor, thermal emission activation energy, DLTS Arrhenius plot)."], "ground_state": {"method": "r²SCAN", "program": "our DFT code", "energy_above_hull_meV_per_atom": 0, "magnetic_order": "none"}, "notes_on_the_results": {"notes": ["VASP then relaxed the perfect cell and three of the defect's structures in HSE06, on the same lattice. The perfect cell's atoms hardly moved. The valence-band top is the perfect cell's highest level, moved by HSE06's own step from its k-point to the true top, and the gap of 1.1 eV is HSE06's by our DFT code. The step from the perfect cell's highest filled level to the valence-band top is 0.23 eV, by two HSE06 runs in our DFT code on r²SCAN's structures: the perfect supercell at its one k-point, and the crystal's own cell on a k-mesh. Having only one k-point shifts that level, usually downwards through the exact exchange, and counting the step from it cancels that error.", "With r²SCAN, VASP also relaxed the states that are stable or nearly so in a larger supercell, of 128 atoms whose images lie 15.4 Å apart, and corrected them likewise. That changed their energies by −0.03 eV at +2, +0.05 eV at +1 and +0.05 eV at 0. HSE06 wasn't run in that cell, and its energies at those charges are given the same changes.", "As the Fermi level rises through the gap, the defect's charge goes from +2 to +1, then 0. (+2/+1) lies 0.42 eV above the valence-band top and 0.72 eV below the conduction-band bottom. (+1/0) lies 0.85 eV above the valence-band top and 0.30 eV below the conduction-band bottom. No negative state was found to be stable in the gap.", "Counting from the valence-band top, the study from r²SCAN's energies, in the same gap, has (+2/+1) at 0.38 eV; (+1/0) at 0.84 eV.", "At a charge of +2, it has 4 Si at 2.42 to 2.45 Å, where Si had 4 Si at 2.36 Å. At a charge of +1, with one unpaired electron and 70% of the atoms' spin on two Si and one S, it has 4 Si at 2.40 to 2.48 Å, where Si had 4 Si at 2.36 Å. At a charge of 0, it has 4 Si at 2.37 to 2.51 Å, where Si had 4 Si at 2.36 Å.", "The defect's own relaxation in HSE06 gained 0.00 eV at +2, 0.00 eV at +1 and 0.00 eV at 0.", "At a charge of +2 the defect can capture an electron from the conduction-band bottom, which frees 0.72 eV. The atoms then move, by 0.9 amu^½ Å in mass-weighted distance, and give 0.09 eV to phonons, so the emission peaks at 0.63 eV. By the forces that set off that motion, the phonons' mean energy is 41 meV. That makes the band 0.15 eV wide at half its height in the cold, and 0.18 eV at 300 K. The classical barrier to capture and the Huang–Rhys factor are too sensitive to the small forces that were left on the initial structure to be given. Any error in HSE06's gap passes into these energies. Stiff modes rule the phonons' mean energy, so a Huang–Rhys factor made from it would be a lower bound. In our one test, HSE06 put the emission of C in GaN 0.6 eV too low.", "No run was made at a negative charge, since the search stops where PBEsol shows no level of the defect's own for more electrons, so such a state isn't ruled out.", "The remaining notes are on the crystal's structure and ground state.", "At its size, the gap in r²SCAN is typically 20 to 40% too narrow, by our tests, and can be under half the real one."]}, "run_times": {"this_property": ["Our DFT code, r²SCAN single point (2 atoms, 6×6×6 k-mesh): 5 s on 4 vCPUs (Intel Xeon).", "Our DFT code, HSE06 single point with band energies (2 atoms, 7×7×7 k-mesh, bands at 3 k-points): 4 s on 16 vCPUs (Intel Xeon).", "Our DFT code, r²SCAN single point with band energies (2 atoms, 432 k-points, bands at 4 k-points): 5 s on 4 vCPUs (Intel Xeon).", "Our DFT code, r²SCAN DFPT Γ-point phonons, permittivity and Born charges with their ground state (2 atoms, 7×7×7 k-mesh, 12×12×12 k-mesh for the density and further k-points of its own for the field's response): 14 s on 4 vCPUs (Intel Xeon).", "pydefect, finite-size charge corrections, 11 runs: 2 to 3 s each on 4 vCPUs (Intel Xeon), summing to 24 s.", "Our DFT code, HSE06 single point of the perfect supercell for the step to the valence-band top (54 atoms, 1 k-point): 16 s on 16 vCPUs (Intel Xeon).", "Our DFT code, HSE06 single point with band edges for the step to the valence-band top (2 atoms, 576 k-points): 12 s on 16 vCPUs (Intel Xeon).", "Its runs, timed or not, include those on the perfect crystal, and the semilocal search for the defect's structures."]}}